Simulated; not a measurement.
{"formula": "TaNbO5", "space_group": "Cc", "property": "relaxed structure and formation energy", "method": {"name": "r²SCAN", "program": "dft", "known_error": "On oxides and halides in our tests, it missed measured formation enthalpies by 0.07 eV per atom and volumes by 1% on average. Its competing phases and elements may have used any of our builds. Put on one zero, their energies agreed within 0.13 meV per atom in nine of ten, but about one magnetic run in fifty ended in another state."}, "notes": ["A learned potential took the relaxation's first steps, and DFT finished it. No distortion of lower symmetry was looked for, except any that an order of spins or orbitals brings, so the crystal may be unstable against one.", "The values with spin–orbit coupling rest on a further run, with no atom moved. All the others leave it out.", "The hull is built from a list of measured and predicted phases of these elements, in the same method. Most of those were relaxed by a learned potential and then loosely by DFT, which in a few left the potential's cell as it was.", "In our tests the cohesive energies of 22 transition metals missed by 0.4 eV per atom on average, and a compound carries its elements' errors in proportion.", "A label such as O1 counts that element's sites, in the structure's order.", "The formation energy is relative to bcc Ta, bcc Nb and O₂ molecules.", "In a wide-gap oxide of Ti, V, Nb, Ta, Mo or W, the gap in r²SCAN is typically 0 to 15% below the measured edge of absorption, by our tests."], "values": {"formation_energy_eV_per_atom": -2.941, "energy_above_hull_meV_per_atom": 50, "cohesive_energy_eV_per_atom": 7.03, "band_gap_eV": 3.31, "gap_is_direct": true, "least_direct_gap_eV": 3.31, "density_g_per_cm3": 6.45, "volume_Å3_per_atom": 13.02, "magnetic_order": "none", "formation_energy_with_spin_orbit_eV_per_atom": -2.939, "band_gap_with_spin_orbit_eV": 3.31, "least_direct_gap_with_spin_orbit_eV": 3.31, "dimensions_of_bonding": 3, "is_polar": true, "nearest_neighbours_Å": {"Nb–O": 1.85, "Ta–O": 1.89}, "neighbours": {"Ta": "6 O at 1.89 to 2.17 Å [TaO₆ octahedron, uneven bonds, angles 76 to 101°]", "Nb": "5 O (4 at 1.85 to 1.90 and 1 at 2.31 Å) [distorted NbO₅ trigonal bipyramid; 1 more O at 2.81 Å]", "O1": "2 Ta at 1.89 and 2.17 Å and 1 Nb at 2.31 Å", "O2, O3, O4 and O5": "1 Nb at 1.85 to 1.90 Å and 1 Ta at 1.93 to 2.00 Å (Nb–O–Ta 114 to 166°)"}, "shortest_distances_of_other_pairs_Å": {"Ta–Nb": 3.26, "Ta–Ta": 3.87, "Nb–Nb": 3.93}, "lowest_mixture_of_other_formulas": [{"formula": "Ta9NbO25", "space_group": "I-4", "share_of_atoms": 0.556, "formation_energy_eV_per_atom": -3.072, "structure_is_by_analogy": true}, {"formula": "Nb2O5", "space_group": "C2/c", "share_of_atoms": 0.444, "formation_energy_eV_per_atom": -2.889, "structure_is_from": "the Materials Project"}], "energy_above_that_mixture_meV_per_atom": 50}, "structure": {"cell": {"a": 8.301, "b": 6.425, "c": 7.726, "beta": 117.77}, "sites": [["Ta", "4a", 0, 0.0145, 0], ["Nb", "4a", 0.0032, 0.4426, 0.3179], ["O", "4a", 0.0026, 0.0965, 0.2367], ["O", "4a", 0.0305, 0.2961, 0.9322], ["O", "4a", 0.2405, 0.4505, 0.3386], ["O", "4a", 0.2679, 0.0347, 0.6163], ["O", "4a", 0.4852, 0.2049, 0.0181]], "relaxed_in": "r²SCAN", "before_relaxation": {"source": "a calculated one from the Alexandria database", "space_group": "Cc", "cell": {"a": 8.383, "b": 6.543, "c": 7.923, "beta": 118.24}, "sites": [["Ta", "4a", 0, 0.0182, 0], ["Nb", "4a", 0.0025, 0.4418, 0.3196], ["O", "4a", 0.0018, 0.0916, 0.2315], ["O", "4a", 0.0279, 0.2977, 0.9307], ["O", "4a", 0.2386, 0.4502, 0.336], ["O", "4a", 0.268, 0.0318, 0.6127], ["O", "4a", 0.4831, 0.2124, 0.0117]]}}, "notes_on_the_results": {"notes": ["Through its 6 O, Ta shares an edge with 1 Nb, and corners with 2 Ta (Ta–O–Ta 145°) and 4 Nb. Through its 5 O, Nb shares an edge with 1 Ta, and corners with 4 Ta.", "Another structure of this formula, one from our own calculations in space group P-1, lies 47 meV per atom below the crystal. That structure has a formation energy of −2.988 eV per atom and 12.0 Å³ per atom, and is listed with 14 atoms in its primitive cell. On its own mesh of k-points, that structure's gap is 3.3 eV in r²SCAN.", "No moments survive from a start with parallel spins.", "The band gap is direct, at Γ."]}, "run_times": {"relaxation_and_ground_state": ["The learned potential PET-MAD, first guess at the structure, which DFT may not use (14 atoms): 12 s on 4 vCPUs (Intel Xeon).", "r²SCAN single point, 2 runs (14 atoms): 9 s (36 k-points) and 20 s (63 k-points, spin-polarised) on 4 vCPUs (AMD EPYC).", "r²SCAN single point (14 atoms, 245 k-points): 12 s on 16 vCPUs (AMD EPYC).", "r²SCAN relaxation (14 atoms, 63 k-points, 8 steps): 13 s on 16 vCPUs (AMD EPYC).", "r²SCAN single point with band energies (14 atoms, 60 k-points, bands at 120 k-points): 13 s on 16 vCPUs (AMD EPYC).", "r²SCAN single point with band energies (14 atoms, 60 k-points, bands at 5 k-points): 13 s on 4 vCPUs (AMD EPYC).", "r²SCAN+SOC single point with band energies (14 atoms, 36 k-points, bands at 10 k-points): 12 s on 16 vCPUs (AMD EPYC).", "Together these used 17 vCPU-minutes."]}}